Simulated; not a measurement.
{"series": "Ge adatoms on faces of Co", "what_changes": "the face", "about": "These values are gathered from the members' own records, and the series may have further members that aren't given here. A pair of members is compared in the methods that have both. The methods disagree on it if two put it in opposite orders, each by more than any stated margin, and it's otherwise too close to tell if one is within that margin. Signs are counted likewise. A percentage is null where the mean size is within the margin. Agreement between methods doesn't show that they're right.", "quantities": [{"quantity": "barrier for hopping, in the easiest direction, in eV", "methods_and_checks": ["Plane-wave PAW in the DFT code. Sites and paths were searched on a learned potential that was corrected to each member's first method, and were converged in every semilocal one, while any hybrid's values are single points. A barrier for hopping is the highest saddle on the lowest route that was found from the adatom's lowest site to a copy of it, less that site's energy. On flat faces, mostly of metals, r²SCAN+rVV10's barriers have a median error of 26% against 87 measurements, which misses our mark of 20%."], "members": [{"member": "Co(0001)", "RPBE": 0.025, "r²SCAN+rVV10": 0.117}, {"member": "Co(10-10)", "RPBE": 0.275, "r²SCAN+rVV10": 0.185}, {"member": "fcc Co(100)", "RPBE": 0.53, "r²SCAN+rVV10": 0.615}, {"member": "fcc Co(111)", "RPBE": 0.049, "r²SCAN+rVV10": 0.113}], "agreement": {"margin": 0.02, "r²SCAN+rVV10 against RPBE": {"on_each_member's_sign": {"agree": 4, "disagree": 0}, "on_each_pair's_order": {"agree": 5, "disagree": 0, "too_close_to_tell": 1}, "mean_difference": 0.0377, "mean_absolute_difference_as_percent_of_the_mean_size": 37.7, "mean_absolute_difference_in_changes_between_members_as_percent_of_their_mean_size": 32.6}}}, {"quantity": "adsorption energy, in eV", "methods_and_checks": ["Plane-wave PAW in the DFT code. Sites and paths were searched on a learned potential that was corrected to each member's first method, and were converged in every semilocal one, while any hybrid's values are single points. An adsorption energy is from the clean slab and the free atom, and is negative where the atom binds. Against 26 measured adsorption energies of metal atoms, nearly all on metals, r²SCAN+rVV10's median error is 26% (0.53 eV; always guessing the measured median gives 15%), and it binds too strongly in 21. That misses our mark of 10%."], "members": [{"member": "Co(0001)", "RPBE": -3.768, "r²SCAN+rVV10": -4.554}, {"member": "Co(10-10)", "RPBE": -4.315, "r²SCAN+rVV10": -4.942}, {"member": "fcc Co(100)", "RPBE": -4.211, "r²SCAN+rVV10": -4.778}, {"member": "fcc Co(111)", "RPBE": -3.803, "r²SCAN+rVV10": -4.711}], "agreement": {"margin": 0.02, "r²SCAN+rVV10 against RPBE": {"on_each_member's_sign": {"agree": 4, "disagree": 0}, "on_each_pair's_order": {"agree": 6, "disagree": 0}, "mean_difference": -0.722, "mean_absolute_difference_as_percent_of_the_mean_size": 17.9, "mean_absolute_difference_in_changes_between_members_as_percent_of_their_mean_size": 57.7}}}, {"quantity": "barrier for exchange with a surface atom, in eV", "methods_and_checks": ["Plane-wave PAW in the DFT code. Sites and paths were searched on a learned potential that was corrected to each member's first method, and were converged in every semilocal one, while any hybrid's values are single points. In an exchange the adatom takes a surface atom's place, and that atom becomes the adatom. On flat faces, mostly of metals, r²SCAN+rVV10's barriers have a median error of 26% against 87 measurements, which misses our mark of 20%."], "members": [{"member": "Co(10-10)", "RPBE": 1.147, "r²SCAN+rVV10": 1.031}, {"member": "fcc Co(100)", "RPBE": 1.109, "r²SCAN+rVV10": 1.413}], "agreement": {"margin": 0.02, "r²SCAN+rVV10 against RPBE": {"on_each_member's_sign": {"agree": 2, "disagree": 0}, "on_each_pair's_order": {"agree": 0, "disagree": 1}, "mean_difference": 0.094, "mean_absolute_difference_as_percent_of_the_mean_size": 18.6, "mean_absolute_difference_in_changes_between_members_as_percent_of_their_mean_size": 1105.3}}}]}